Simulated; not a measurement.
{"formula": "InAlF4", "space_group": "C2/c", "property": "relaxed structure and formation energy", "method": {"name": "r²SCAN", "program": "dft", "known_error": "On oxides and halides in our tests, it missed measured formation enthalpies by 0.07 eV per atom and volumes by 1% on average. Its competing phases and elements may have used one too. Put on one zero, their energies agreed within 0.13 meV per atom in nine of ten, but about one magnetic run in fifty ended in another state."}, "notes": ["A learned potential took the relaxation's first steps, and DFT finished it. No distortion of lower symmetry was looked for, except any that an order of spins or orbitals brings, so the crystal may be unstable against one.", "The hull is built from a list of measured and predicted phases of these elements, in the same method. Most of those were relaxed by a learned potential and then loosely by DFT, which in a few left the potential's cell as it was.", "A label such as F1 counts that element's sites, in the structure's order.", "The formation energy is relative to tetragonal In, fcc Al and F₂ molecules.", "The gap of a halide in r²SCAN is typically 25 to 35% too narrow, by our tests."], "structure": {"cell": {"a": 13.576, "b": 4.956, "c": 5.133, "beta": 111.31}, "sites": [["In", "4e", 0, 0.2401, 0.25], ["Al", "4c", 0.25, 0.25, 0], ["F", "8f", 0.1158, 0.3527, 0.8809], ["F", "8f", 0.219, 0.0267, 0.6956]], "relaxed_in": "r²SCAN", "before_relaxation": {"source": "a calculated one from the Alexandria database", "space_group": "C2/c", "cell": {"a": 13.855, "b": 5.068, "c": 5.219, "beta": 111.85}, "sites": [["In", "4e", 0, 0.243, 0.25], ["Al", "4c", 0.25, 0.25, 0], ["F", "8f", 0.1154, 0.3417, 0.8726], ["F", "8f", 0.2213, 0.0165, 0.7063]]}}, "values": {"formation_energy_eV_per_atom": -3.183, "energy_above_hull_meV_per_atom": 22, "cohesive_energy_eV_per_atom": 4.77, "band_gap_eV": 2.8, "gap_is_direct": false, "least_direct_gap_eV": 3.2, "density_g_per_cm3": 4.5, "volume_Å3_per_atom": 13.41, "magnetic_order": "none", "dimensions_of_bonding": 3, "is_polar": false, "nearest_neighbours_Å": {"Al–F": 1.77, "In–F": 2.5}, "neighbours": {"In": "4 F (2 at 2.50 and 2 at 2.92 Å, the nearest two 72° apart) [InF₄, all to one side, with angles of 66, 72, 96 and 158°; 2 more F at 3.09 Å]", "Al": "6 F (2 at 1.77, 2 at 1.83 and 2 at 1.84 Å) [AlF₆ octahedron]", "F1": "1 Al at 1.77 Å and 2 In at 2.50 and 2.92 Å", "F2": "2 Al at 1.83 and 1.84 Å (153° apart)"}, "shortest_distances_of_other_pairs_Å": {"In–In": 3.5, "Al–Al": 3.57, "In–Al": 3.99}, "lowest_mixture_of_other_formulas": [{"formula": "AlF3", "space_group": "R-3c", "share_of_atoms": 0.667, "formation_energy_eV_per_atom": -3.87, "structure_is_from": "the Materials Project"}, {"formula": "InF2", "space_group": "C2/c", "share_of_atoms": 0.25, "formation_energy_eV_per_atom": -2.498, "structure_is_from": "Alexandria"}, {"formula": "In", "share_of_atoms": 0.083}], "energy_above_that_mixture_meV_per_atom": 22}, "notes_on_the_results": {"notes": ["Through its 4 F, In shares edges with 2 In, and corners with 4 Al. Through its 6 F, Al shares corners with 4 In and 4 Al (Al–F–Al 153°).", "Another structure of this formula, one built by analogy with a form of TlAlF₄, in space group Imma, is level with the crystal, and has nearly the same volume.", "No moments survive from a start with parallel spins.", "The band gap is indirect, from the zone-boundary point k = (1, 0, 0) to a point near k = (0.42, 0.51, −0.39). The least direct gap lies at the zone-boundary point k = (1, 0, 0). Here k is in the reciprocal axes of the conventional cell."]}, "run_times": {"relaxation_and_ground_state": ["The learned potential PET-MAD, first guess at the structure, which DFT may not use (12 atoms): 14 s on 4 vCPUs (Intel Xeon).", "r²SCAN single point (12 atoms, 60 k-points, spin-polarised): 10 s on 4 vCPUs (AMD EPYC).", "r²SCAN relaxation (12 atoms, 60 k-points, 8 steps): 14 s on 4 vCPUs (AMD EPYC).", "r²SCAN relaxation (12 atoms, 243 k-points, 2 steps): 8 s on 16 vCPUs (AMD EPYC).", "r²SCAN single point with band energies (12 atoms, 60 k-points, bands at 112 k-points): 10 s on 16 vCPUs (AMD EPYC).", "r²SCAN single point with band energies (12 atoms, 60 k-points, bands at 20 k-points): 7 s on 4 vCPUs (AMD EPYC).", "Together these used 7.8 vCPU-minutes."]}}